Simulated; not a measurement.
{"formula": "Sr2ZnRhO6", "space_group": "R-3", "property": "electric field gradients and quadrupole couplings", "method": {"name": "r²SCAN", "program": "dft", "known_error": "In our tests on 74 crystals, none a known magnet or with a U, 83 quadrupole couplings lay typically 10% from the measured ones, but small ones can be far off, and in four salts with nearly degenerate d orbitals Fe's Mössbauer splittings were mostly 1.6 to 3 times too large."}, "notes": ["The gradients are for atoms at rest. Vzz is the tensor's principal value of largest size. A coupling is the size of eQVzz/h, for the isotope's tabulated quadrupole moment Q (Stone, IAEA, INDC(NDS)-0833, 2021).", "The gradients are those of the magnetic state, whose order, uneven filling of the orbitals or slight distortion can give a site a gradient or an asymmetry that the structure's symmetry forbids. Where it makes a site's atoms differ, the largest is given. An NQR line leaves out the hyperfine field of that order, which would split it.", "The remaining notes are on the crystal's structure and ground state.", "r²SCAN can choose the wrong magnetic order, or give one to a crystal that really has none."], "caution": "The crystal's structure or ground state is in some doubt; see the notes after the results.", "structure": {"cell": {"a": 5.607, "c": 13.483}, "sites": [["Sr", "6c", 0, 0, 0.2499], ["Zn", "3a", 0, 0, 0], ["Rh", "3b", 0, 0, 0.5], ["O", "18f", 0.0125, 0.4579, 0.2482]], "relaxed_in": "r²SCAN", "starting_structure": "a calculated one from the Alexandria database"}, "values": {"sites": {"Sr": {"Vzz_1e21_V_per_m2": 2.41, "asymmetry": 0.08, "isotope": "87Sr", "quadrupole_coupling_size_MHz": 17.8, "highest_NQR_line_MHz": 2.96}, "Zn": {"Vzz_1e21_V_per_m2": 0.5, "asymmetry": 0.3, "Vzz_axis": "at 52° to its shortest bond (to O)", "isotope": "67Zn", "quadrupole_coupling_size_MHz": 1.46, "highest_NQR_line_MHz": 0.431}, "Rh": {"Vzz_1e21_V_per_m2": 0.53, "asymmetry": 0.25}, "O": {"Vzz_1e21_V_per_m2": 9.63, "asymmetry": 0.06, "isotope": "17O", "quadrupole_coupling_size_MHz": 5.96, "highest_NQR_line_MHz": 1.79}}}, "ground_state": {"method": "r²SCAN", "program": "dft", "energy_above_hull_meV_per_atom": 0, "magnetic_order": "antiferromagnetic"}, "notes_on_the_results": {"notes": ["The remaining notes are on the crystal's structure and ground state.", "Without a U, the gap in r²SCAN of a compound with moments on an open d shell can be several times too narrow.", "The ground state leaves out spin–orbit coupling, which is strong on Rh, and can change or remove the moments, and with them the order and any gap."]}, "run_times": {"this_property": ["r²SCAN single point with electric field gradients (20 atoms, 150 k-points, spin-polarised): 39 s on 16 vCPUs (AMD EPYC)."]}}